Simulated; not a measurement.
{"formula": "Nb2W3Mo2", "space_group": "C2/m", "property": "orbital make-up of the electronic states", "method": {"name": "r²SCAN, with Löwdin's projections of the states", "program": "our DFT code", "known_error": "In our tests on 61 crystals, our DFT code and VASP agreed within 0.05 eV on a centre and 1 point on a share nine times in ten, but another choice of orbitals often changes a share by 10 to 60% of itself, and typically moves a centre by 0.1 eV, or by 0.3 for an early metal's d and 0.7 for a metal's p."}, "notes": ["Our DFT code projects the states on free atoms' orbitals, made orthogonal by Löwdin's method, and our own script averages over energy, so counts and shares are approximate.", "A shell's centre is the mean energy of the middle 80% of its filled states, over all its element's atoms, and its marks are the means around their 10% and 90% points. Its count includes its share of the bonds, so a formally empty shell has one too.", "Energies are from the Fermi level, and states are counted down to −17 eV. A shell may have gaps between its marks, so its centre is a mean and needn't be a level. Weight in a distant band can pull a mark far out, and the centre too.", "Densities of states are of both spins, and are converged to about 5%, except beside narrow peaks and in dips. Those at the Fermi level are averaged over about 0.1 eV, so beside a steep edge they take in its tail.", "The rest of the states lies in shells that aren't named, such as most elements' outer s, or in no orbital, as between the atoms. Most metals' empty p shells aren't projected on, so their neighbours' counts and shares take in part of that weight.", "These states are calculated without spin–orbit coupling, which would split W 5d."], "caution": "The crystal's structure or ground state is in some doubt; see the notes after the results.", "structure": {"cell": {"a": 10.133, "b": 3.192, "c": 7.144, "beta": 98.11}, "sites": [["Nb", "4i", 0.4299, 0, 0.2864], ["W", "2a", 0, 0, 0], ["W", "4i", 0.2877, 0, 0.8588], ["Mo", "4i", 0.1467, 0, 0.4276]], "relaxed_in": "r²SCAN", "starting_structure": "a calculated one from the Alexandria database"}, "values": {"filled_shells": {"Nb 4d": {"electrons_per_atom": 4.2, "centre_eV": -2.43, "lower_mark_eV": -4.5, "upper_mark_eV": -0.8}, "W 5d": {"electrons_per_atom": 4.9, "centre_eV": -2.66, "lower_mark_eV": -4.6, "upper_mark_eV": -0.9}, "Mo 4d": {"electrons_per_atom": 5.2, "centre_eV": -2.46, "lower_mark_eV": -4.3, "upper_mark_eV": -0.9}}, "states_at_the_fermi_level_per_eV_per_atom": 0.45, "mean_states_per_eV_per_atom_in_ranges_from_the_fermi_level": {"−1.5 to 0 eV": 0.96, "−0.3 to 0 eV": 0.45, "0 to 0.3 eV": 0.44, "0 to 1.5 eV": 0.57}, "shares_at_the_fermi_level_percent": {"W 5d": 33, "Nb 4d": 25, "Mo 4d": 23, "the rest": 19}, "states_at_the_fermi_level_per_eV_per_atom_of_its_element": {"Nb 4d": 0.38, "W 5d": 0.34, "Mo 4d": 0.36}}, "ground_state": {"method": "r²SCAN", "program": "our DFT code", "energy_above_hull_meV_per_atom": 18, "magnetic_order": "none"}, "notes_on_the_results": {"notes": ["Within 1.5 eV of the Fermi level the density of states, per eV and atom and averaged over about 0.1 eV, is highest (1.58) at −1.25 eV. Within 1.5 eV of the Fermi level it is lowest (0.39) at +0.40 eV.", "The remaining notes are on the crystal's structure and ground state.", "Another structure of this formula, one from Alexandria in space group R-3m, lies 16 meV per atom below the crystal."]}, "run_times": {"this_property": ["Our DFT code, r²SCAN single point with density of states (7 atoms, 720 k-points, 4,840-point k-mesh for the density of states): 65 s on 16 vCPUs (Intel Xeon)."]}}